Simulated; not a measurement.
{"capacitor": "A film of wurtzite AlN (0001), 16 cation planes thick, at the polar bulk's lattice, between Ti-ended TiN(111) electrodes", "model": "It's a periodic stack at 0 K, which starts as one domain with abrupt, coherent interfaces, though the search may move their outermost anions. One slab of the electrode joins the film's top to the next image's bottom, which shorts the capacitor. The cell's area is 8.3 Å², each plane has 1 of the film's cations, and the electrodes are strained onto it. Unless a change is named, the film starts stoichiometric, in whole bilayers. Polarisation is counted from the flat, layered form's, so it points to the metal-polar face.", "method": "Plane-wave PAW DFT in VASP 6.6.1 at 520 eV, with 16 irreducible k-points, Gaussian smearing of 0.15 eV and no spin. For each face the learned potential PET-MAD proposed structures, from a basin-hopping search of the registry and the outermost atoms' places, at one orientation of the electrode. Where it found several low ones, they were ranked by three DFT steps each, in a film of 6 cation planes whose middle was held as in the bulk. The whole stack's atoms and its third cell vector were then relaxed in r²SCAN+rVV10, with PET-MAD proposing the steps. Every other method is a single point on that structure. A barrier is the distance from the Fermi level to the film's band edge, extrapolated to its outermost cations along the straight line of the electrostatic potential at its middle's atoms, whose slope is the field. In a polar (001) fluorite that line is fitted with a tail from each face, which falls to 31% a plane, so its field is the one that the middle would have without the faces' distortions. r²SCAN+rVV10's edges are those of a crystal that repeats the film's middle, on a Γ-centred mesh and without spin–orbit coupling. Each other method's edges are those, moved by its difference from r²SCAN+rVV10 in the bulk. r²SCAN+rVV10, PBEsol, LDA and RPBE, whose gaps are too small, are each self-consistent in the whole stack, as is TASK, whose gap is wider. The values with HSE06's edges keep r²SCAN+rVV10's potential and Fermi level in the stack. The polarisation is the Berry phase of the crystal that repeats the middle, and the displacement field adds the electrons' response to the film's field, by PBEsol's optical permittivity. A layer's offset is null where it lacks a fifth or more of the bulk's anions. A contact is a pair within 1.2 times the sum of its covalent radii, and isn't a bond where anions lie between two metals.", "known_errors": "These ideal interfaces miss our marks against measured ones, which are rough, oxidised and full of defects. Our 52 barriers with HSE06's edges are a mean of 0.6 eV (28%) off, counting three that we couldn't calculate as wholly wrong, and their changes between electrodes 0.47 eV (94%), with 71% of signs right. In GaN the Fermi level always came out too near the valence band, by up to 1.2 eV. In our own tests, HSE06 in the whole stack differed from its edges alone by a mean of 0.15 eV, and by up to 0.7 (25%). An electrode twice as thick moved two stacks' barriers by up to 0.07 eV (3%), and Quantum ESPRESSO matched VASP's PBEsol barriers to a mean of 0.01 eV (under 1%). The barriers' changes on switching also miss our mark. Eight are a mean of 0.7 eV (130%) from measured ones, which is worse than guessing no change. SrRuO₃'s screening length on BaTiO₃ is 2.1 and 3.4 times two measured ones. An electrode twice as thick moved two stacks' changes by 0.05 eV (14 and 10%). Faces of nearly the same energy can have very different barriers, and the search can miss a lower one. Between HfO₂, Hf₀.₅Zr₀.₅O₂ and ZrO₂ on one electrode, beyond the usual shift between those films, 30% of the barriers differed by over 0.25 eV (14% of their mean), and the worst by 2.5 eV, which can reverse the change on switching. So such a difference may come from the face that was found, and not from the film or electrode.", "numerical_checks": "The relaxation took 5 DFT points, and left a largest force of 0.022 eV/Å. A single point with spin ended with moments of up to 0.34 µB, on Ti, and an energy 0.018 eV a cell lower. A finer k-mesh moves PBEsol's barriers by up to 0.005 eV (0.1% of its gap), and the voltage across the film from 0.276 to 0.284 V (by 3%). Spin moves r²SCAN+rVV10's barriers by up to 0.206 eV (4.2% of its gap), and the voltage across the film from 0.379 to 0.202 V (by 47%).", "the_film's_bulk": {"lattice": "stress-free", "atoms_in_its_cell": 4, "that_cell's_r²SCAN+rVV10_edges_A": [3.101, 3.101, 4.968], "angles_deg": [90.0, 90.0, 120.0], "gaps_eV": {"r²SCAN+rVV10": 4.93, "PBEsol": 4.22, "LDA": 4.32, "RPBE": 4.34, "TASK": 6.01, "HSE06": 5.67}, "the_polar_phase's_r²SCAN+rVV10_polarisation_across_the_film_uC_per_cm2": 135.2, "its_PBEsol_optical_permittivity": 4.7}, "the_electrodes": {"crystal": "rock-salt TiN", "face": "Ti-ended TiN(111)", "r²SCAN+rVV10_bulk_a_b_c_A": [4.222, 4.222, 4.222], "principal_strains_to_fit_the_film_percent": [3.9, 3.9], "atomic_planes": 7, "atoms_in_its_first_plane": {"Ti": 1}}, "on_switching": {"about": "The downward state is the upward one inverted. Each polarity has its own lowest interfaces, so these include any change in their bonding or registry, which a real electrode may not follow. The effective screening length is ε₀ times the barrier's change over the displacement field's, and is negative where that bonding outweighs the imperfect screening.", "either_electrode": {"electron_barrier_with_the_polarisation_pointing_away_less_towards_it_eV": {"r²SCAN+rVV10": -0.38, "PBEsol": -0.28, "LDA": -0.26, "RPBE": -0.33, "TASK": -0.54, "the_methods_agree_in_sign": "yes", "PBEsol_on_a_finer_k-mesh": -0.28, "r²SCAN+rVV10_with_spin": -0.2}, "r²SCAN+rVV10_effective_screening_length_A": -0.012}}, "polarised_upwards": {"outcome": "It stays polar, with 100% of the bulk's polarisation across its middle.", "between_the_outermost_cation_planes_A": 37.31, "barriers_at_the_bottom_and_top_eV": {"HSE06's edges on r²SCAN+rVV10's line-up": {"for_electrons": [2.21, 2.59], "for_holes": [3.47, 3.09]}, "r²SCAN+rVV10": {"for_electrons": [2.12, 2.49], "for_holes": [2.82, 2.44]}, "PBEsol": {"for_electrons": [1.82, 2.09], "for_holes": [2.41, 2.13]}, "LDA": {"for_electrons": [1.93, 2.19], "for_holes": [2.39, 2.14]}, "RPBE": {"for_electrons": [1.85, 2.18], "for_holes": [2.5, 2.17]}, "TASK": {"for_electrons": [2.72, 3.26], "for_holes": [3.29, 2.75]}, "PBEsol_on_a_finer_k-mesh": {"for_electrons": [1.81, 2.1], "for_holes": [2.41, 2.13]}, "r²SCAN+rVV10_with_spin": {"for_electrons": [2.32, 2.52], "for_holes": [2.61, 2.41]}}, "upward_field_in_the_film_MV_per_cm": {"r²SCAN+rVV10": 1.0, "PBEsol": 0.7, "LDA": 0.7, "RPBE": 0.9, "TASK": 1.4}, "r²SCAN+rVV10_in_the_middle": {"upward_polarisation_of_its_structure_at_no_field_uC_per_cm2": 135.6, "upward_displacement_field_uC_per_cm2": 136.0, "strain_across_the_film_percent": 0.0}, "r²SCAN+rVV10_cation_planes_from_the_bottom": {"height_A": [0.0, 2.48, 4.97, 7.45, 9.93, 12.42, 14.9, 17.39, 19.87, 22.36, 24.84, 27.32, 29.81, 32.29, 34.78, 37.31], "cations'_offset_above_their_layer's_anions_A": [0.58, 0.59, 0.59, 0.59, 0.59, 0.59, 0.59, 0.59, 0.59, 0.59, 0.59, 0.59, 0.59, 0.59, 0.59, 0.63], "that_offset_in_the_bulk_A": [0.59, 0.59, 0.59, 0.59, 0.59, 0.59, 0.59, 0.59, 0.59, 0.59, 0.59, 0.59, 0.59, 0.59, 0.59, 0.59], "states_at_the_Fermi_level_per_eV_and_cation": [0.027, 0.0016, 0.00022, 2.1e-05, 1.5e-06, 2.2e-07, 2.2e-08, 4.8e-09, 1.5e-08, 9.4e-08, 5.6e-07, 3.3e-06, 2.5e-05, 0.00015, 0.0014, 0.0037], "cations'_mean_Bader_charge_e": [2.39, 2.4, 2.4, 2.4, 2.4, 2.4, 2.4, 2.4, 2.4, 2.4, 2.4, 2.4, 2.4, 2.4, 2.4, 1.46]}, "r²SCAN+rVV10_interfaces": {"bottom": {"outermost_cations_to_the_electrode's_first_plane_A": 2.62, "that_plane's_buckling_A": 0.0, "outermost_non-metals'_heights_beyond_those_cations_A": {"N": [0.58]}, "contacts_from_the_film_to_the_electrode": [{"pair": "N–Ti", "per_nm2": 12.0, "shortest_and_mean_A": [2.04, 2.04]}, {"pair": "Al–Ti", "per_nm2": 36.0, "shortest_and_mean_A": [3.17, 3.17]}], "Bader_charge_of_the_electrode's_nearer_half_e_per_nm2": 5.32, "outermost_non-metals'_mean_Bader_charges_e": {"N": -2.28}, "search": "PET-MAD relaxed 192 structures, and DFT tried 3. In J/m² over the chosen one they had 0.00, 0.07, 0.13 in r²SCAN+rVV10, roughly, and 0.00, 0.03, 0.15 on PET-MAD."}, "top": {"outermost_cations_to_the_electrode's_first_plane_A": 2.26, "that_plane's_buckling_A": 0.0, "outermost_non-metals'_heights_beyond_those_cations_A": {"N": [-0.63]}, "contacts_from_the_film_to_the_electrode": [{"pair": "Al–Ti", "per_nm2": 36.0, "shortest_and_mean_A": [2.89, 2.89]}], "the_film_is_reconstructed_here": "Its outermost cations lie up to 1.8 Å from the bulk's sites.", "Bader_charge_of_the_electrode's_nearer_half_e_per_nm2": 4.59, "outermost_non-metals'_mean_Bader_charges_e": {"N": -2.41}, "search": "PET-MAD relaxed 192 structures, and DFT tried 2. In J/m² over the chosen one they had 0.00, 0.14 in r²SCAN+rVV10, roughly, and 0.00, 0.27 on PET-MAD."}}, "r²SCAN+rVV10_structure": {"formula": "Al16N19Ti4", "cell_A": [[3.101, 0.0, 0.0], [-1.55, 2.685, 0.0], [-0.006, 1.796, 49.147]], "atoms_x_y_z_A": "Ti 0.00 1.79 -4.86; N 0.00 0.01 -3.65; Ti 1.54 0.91 -2.62; N 1.55 0.91 -0.58; Al 0.00 0.01 0.00; N 0.00 0.01 1.90; Al 1.55 0.91 2.48; N 1.55 0.90 4.38; Al 0.00 0.01 4.97; N 0.00 0.01 6.86; Al 1.55 0.90 7.45; N 1.55 0.90 9.35; Al 0.00 0.00 9.93; N 0.00 0.00 11.83; Al 1.55 0.90 12.42; N 1.55 0.90 14.31; Al 0.00 0.00 14.90; N 1.55 2.69 16.80; Al 1.55 0.90 17.39; N 1.55 0.90 19.28; Al 0.00 0.00 19.87; N 0.00 0.00 21.77; Al 1.55 0.90 22.36; N 1.55 0.90 24.25; Al 0.00 0.00 24.84; N 0.00 0.00 26.73; Al 1.55 0.90 27.32; N 1.55 0.90 29.22; Al 0.00 0.00 29.81; N -1.55 2.68 31.70; Al 1.55 0.89 32.29; N 1.55 0.90 34.19; Al 0.00 0.00 34.78; N 0.00 0.00 36.68; Al 0.00 1.79 37.31; Ti 0.01 0.00 39.57; N 1.55 0.90 40.69; Ti 0.00 1.79 41.86; N 0.00 0.01 43.08"}}, "notes_on_the_results": {"doubts": ["In this stack, spin moves r²SCAN+rVV10's barriers by up to 0.206 eV (4.2% of its gap), and the voltage across the film from 0.379 to 0.202 V (by 47%)."]}, "run_times": ["r²SCAN+rVV10 relaxation of the film's bulk crystal in VASP (4 atoms): 126 s on 32 vCPUs (AMD EPYC).", "r²SCAN+rVV10, PBEsol, LDA, RPBE, TASK band edges of the film's bulk crystal in VASP (4 atoms): 22 s on 32 vCPUs (AMD EPYC).", "HSE06 band edges of the film's bulk crystal in VASP (4 atoms): 49 s on 32 vCPUs (AMD EPYC).", "r²SCAN+rVV10 Berry phases and PBEsol optical permittivity of the film's bulk crystal in VASP (4 atoms): 206 s on 32 vCPUs (Intel Xeon).", "r²SCAN+rVV10 relaxation of an electrode's bulk crystal in VASP (8 atoms): 752 s on 16 vCPUs (AMD EPYC).", "search for an interface's structure with the learned potential PET-MAD, 2 runs (15 atoms): 55 to 58 s each on 32 vCPUs (AMD EPYC, Intel Xeon).", "first relaxation of a capacitor with the learned potential PET-MAD, 5 runs (19 to 39 atoms): 12 to 20 s each on 8 vCPUs (AMD EPYC, Intel Xeon).", "r²SCAN+rVV10 relaxation of a capacitor in VASP, with steps from PET-MAD, 5 runs (19 to 39 atoms): 182 to 747 s each on 32 vCPUs (AMD EPYC, Intel Xeon).", "r²SCAN+rVV10 single point of a capacitor in VASP, with Bader charges by critic2 (39 atoms): 270 s on 32 vCPUs (AMD EPYC).", "PBEsol, LDA, RPBE single points of a capacitor in VASP (39 atoms): 202 s on 32 vCPUs (Intel Xeon).", "PBEsol single point of a capacitor in VASP (39 atoms): 265 s on 32 vCPUs (AMD EPYC).", "r²SCAN+rVV10 single point of a capacitor with spin in VASP (39 atoms): 639 s on 32 vCPUs (Intel Xeon).", "TASK single point of a capacitor in VASP (39 atoms): 174 s on 32 vCPUs (AMD EPYC).", "r²SCAN+rVV10 band edges and Berry phase of a crystal that repeats the film's middle in VASP (4 atoms): 57 s on 32 vCPUs (AMD EPYC)."]}